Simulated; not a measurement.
{"formula": "Mg2SiS4", "space_group": "I-42m", "property": "band gap", "method": {"name": "HSE06, without phonons or spin–orbit coupling, but for the values that name the coupling", "program": "dft", "known_error": "In our tests on crystals other than halides to which it gave 4 to 6 eV, HSE06 missed 14 measured band gaps by 0.4 eV on average, nearly always too narrow, and 28 edges of absorption by as much, either way."}, "notes": ["HSE06's band edges were sought on its k-mesh, at points where the ground state's bands lie at or near their edges, and where its own levels pointed to a narrower gap. So a place that symmetry doesn't fix is usually taken from those bands, and is only rough.", "Coordinates of k are in the reciprocal axes of the conventional cell."], "caution": "The crystal's structure or ground state is in some doubt; see the notes after the results.", "values": {"band_gap_eV": 4.77, "gap_type": "indirect", "valence_top_at": "near k = (0.57, 0, 0)", "conduction_bottom_at": "Γ", "least_direct_gap_eV": 5.05, "least_direct_gap_at": "Γ", "band_gap_with_spin_orbit_eV": 4.77}, "structure": {"cell": {"a": 5.913, "c": 9.379}, "sites": [["Mg", "4d", 0, 0.5, 0.25], ["Si", "2a", 0, 0, 0], ["S", "8i", 0.2193, 0.2193, 0.115]], "relaxed_in": "r²SCAN", "starting_structure": "a calculated one from the Alexandria database"}, "ground_state": {"method": "r²SCAN", "program": "dft", "energy_above_hull_meV_per_atom": 53, "band_gap_eV": 4.13, "magnetic_order": "none"}, "notes_on_the_results": {"notes": ["Spin–orbit coupling doesn't change the gap in r²SCAN on this structure, and so is taken not to change HSE06's.", "The remaining notes are on the crystal's structure and ground state.", "The crystal lies 53 meV per atom above another structure of this formula, one from the Materials Project in space group Pnma."]}, "run_times": {"this_property": ["HSE06 single point with band energies (7 atoms, 32 k-points, bands at 7 k-points): 11 s on 16 vCPUs (AMD EPYC).", "r²SCAN+SOC single point with band energies (7 atoms, 75 k-points, with a search for the band edges over many further k-points): 15 s on 16 vCPUs (AMD EPYC).", "Together these used 6.9 vCPU-minutes.", "Of these, the runs added for a study of the band edges with spin–orbit coupling (methods run: r²SCAN+SOC) used 4.0 vCPU-minutes.", "A calculation may also rest on runs that weren't added for it."]}}